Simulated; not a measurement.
{"formula": "SbCl3", "space_group": "Pnma", "property": "Bader charges", "method": {"name": "r²SCAN+rVV10, with Bader's analysis of the density", "program": "our DFT code", "known_error": "In our tests on over 100 crystals, our DFT code's and VASP's mean charges of an element differed by 0.01 e in the median, and by about 0.3 e at most, in perchlorates, where our DFT code's match a calculation with all the electrons."}, "notes": ["A Bader charge is not an oxidation state: in a salt it's usually smaller, and in an alloy it also counts how the atoms share the space.", "Our own script averages the atoms' charges, and gives any maximum of the density on a bond between two like atoms of a non-metal or metalloid to those atoms.", "The values leave out spin–orbit coupling.", "The remaining notes are on the crystal's structure and ground state.", "In a crystal of molecules, the gap in r²SCAN+rVV10 was typically 35 to 45% narrower than by G₀W₀ in our tests."], "structure": {"cell": {"a": 7.929, "b": 9.096, "c": 6.262}, "sites": [["Sb", "4c", 0.0197, 0.25, 0.0205], ["Cl", "4c", 0.4377, 0.25, 0.8438], ["Cl", "8d", 0.1792, 0.5652, 0.8687]], "relaxed_in": "r²SCAN+rVV10", "starting_structure": "a calculated one from the Materials Project"}, "values": {"mean_charges_e": {"Sb": 1.68, "Cl": -0.56}, "mean_basin_volumes_Å3": {"Sb": 21.8, "Cl": 30.2}}, "ground_state": {"method": "r²SCAN+rVV10", "program": "our DFT code", "energy_above_hull_meV_per_atom": 0, "magnetic_order": "none"}, "run_times": {"this_property": ["Our DFT code, r²SCAN+rVV10 single point with Bader charges (16 atoms, 80 k-points): 40 s on 4 vCPUs (Intel Xeon)."]}}